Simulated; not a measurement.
{"formula": "Pt9CuSn2", "space_group": "P4/mmm", "property": "orbital make-up of the electronic states", "method": {"name": "r²SCAN, with Löwdin's projections of the states", "program": "our DFT code", "known_error": "In our tests on 61 crystals, our DFT code and VASP agreed within 0.05 eV on a centre and 1 point on a share nine times in ten, but another choice of orbitals often changes a share by 10 to 60% of itself, and typically moves a centre by 0.1 eV, or by 0.3 for an early metal's d and 0.7 for a metal's p."}, "notes": ["Our DFT code projects the states on free atoms' orbitals, made orthogonal by Löwdin's method, and our own script averages over energy, so counts and shares are approximate.", "A shell's centre is the mean energy of the middle 80% of its filled states, over all its element's atoms, and its marks are the means around their 10% and 90% points. Its count includes its share of the bonds, so a formally empty shell has one too.", "Energies are from the Fermi level, and states are counted down to −12 eV, or −17 for Sn 5s and Sn 5p. A shell may have gaps between its marks, so its centre is a mean and needn't be a level. Weight in a distant band can pull a mark far out, and the centre too.", "Densities of states are of both spins, and are converged to about 5%, except beside narrow peaks and in dips. Those at the Fermi level are averaged over about 0.1 eV, so beside a steep edge they take in its tail.", "The rest of the states lies in shells that aren't named, such as most elements' outer s, or in no orbital, as between the atoms. Most metals' empty p shells aren't projected on, so their neighbours' counts and shares take in part of that weight.", "These states are calculated without spin–orbit coupling, which would split Pt 5d and Sn 5p."], "structure": {"cell": {"a": 3.972, "c": 11.927}, "sites": [["Pt", "1a", 0, 0, 0], ["Pt", "2e", 0, 0.5, 0.5], ["Pt", "2g", 0, 0, 0.3306], ["Pt", "4i", 0, 0.5, 0.1571], ["Cu", "1c", 0.5, 0.5, 0], ["Sn", "2h", 0.5, 0.5, 0.3244]], "relaxed_in": "r²SCAN", "starting_structure": "a calculated one from the Alexandria database"}, "values": {"filled_shells": {"Pt 5d": {"electrons_per_atom": 9.0, "centre_eV": -3.34, "lower_mark_eV": -5.8, "upper_mark_eV": -0.9}, "Cu 3d": {"electrons_per_atom": 9.7, "centre_eV": -1.97, "lower_mark_eV": -3.7, "upper_mark_eV": -0.7}, "Sn 5s": {"electrons_per_atom": 1.4, "centre_eV": -8.11, "lower_mark_eV": -10.7, "upper_mark_eV": -1.0}, "Sn 5p": {"electrons_per_atom": 2.5, "centre_eV": -5.23, "lower_mark_eV": -7.7, "upper_mark_eV": -1.8}}, "states_at_the_fermi_level_per_eV_per_atom": 0.78, "mean_states_per_eV_per_atom_in_ranges_from_the_fermi_level": {"−1.5 to 0 eV": 1.08, "−0.3 to 0 eV": 0.9, "0 to 0.3 eV": 0.62, "0 to 1.5 eV": 0.33}, "shares_at_the_fermi_level_percent": {"Pt 5d": 79, "Cu 3d": 5, "Sn 5s": 3, "Sn 5p": 3, "the rest": 9}, "states_at_the_fermi_level_per_eV_per_atom_of_its_element": {"Pt 5d": 0.82, "Cu 3d": 0.5, "Sn 5s": 0.15, "Sn 5p": 0.14}}, "ground_state": {"method": "r²SCAN", "program": "our DFT code", "energy_above_hull_meV_per_atom": 24, "magnetic_order": "none"}, "notes_on_the_results": {"notes": ["Within 1.5 eV of the Fermi level the density of states, per eV and atom and averaged over about 0.1 eV, is highest (1.42) at −0.95 eV. Within 1.5 eV of the Fermi level it is lowest (0.076) at +0.70 eV."]}, "run_times": {"this_property": ["Our DFT code, r²SCAN single point with density of states (12 atoms, 243 k-points, 1,734-point k-mesh for the density of states): 32 s on 16 vCPUs (Intel Xeon)."]}}